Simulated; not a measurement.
{"series": "A free film of polar orthorhombic (Pca2₁) ZrO2 with (111) faces, 8 layers of cations thick, bare", "what_changes": "the strain", "about": "These values are gathered from the members' own records, and the series may have further members that aren't given here. A pair of members is compared in the methods that have both. The methods disagree on it if two put it in opposite orders, each by more than any stated margin, and it's otherwise too close to tell if one is within that margin. Signs are counted likewise. A percentage is null where the mean size is within the margin. Agreement between methods doesn't show that they're right.", "quantities": [{"quantity": "the film's energy over the compound's usual crystal, in meV per cation", "methods_and_checks": ["Single points, in VASP unless another code is named, on r²SCAN+rVV10 structures that the learned potential PET-MAD searched, at 0 K with static nuclei. One-shot HSE06 is HSE06's energy and levels on r²SCAN+rVV10's orbitals, without self-consistency. r²SCAN+rVV10's bare surface energies, as means over Wulff shapes, against 17 measured on oxides, nearly all by calorimetry on powders: 28% off on average (our mark is 25%), and 7 are too large in size; the changes between them are 79% off (mark 50%), and 37 of 49 go the right way. This missed our marks. The measurements disagree too: monoclinic ZrO2 has 3.45 J/m² by its heat of solution (Radha et al., 2009), and 1.93 by that of adsorbing water (Drazin and Castro, 2015). r²SCAN+rVV10's shifts of the outer atoms, against 18 from diffraction on TiO2, Al2O3, MgO and ZnO: 64% off on average (our mark is 40%), and 12 are too large in size; 16 of 18 have the right sign. This missed our marks. A search with twice the effort, from another seed, found a lower form, by over 0.02 J/m², in 0 of 40 bare films that keep their phase. The largest gain was 0.00 J/m², or 0% of their mean surface energy. The records give the forms so found, but a film with no such start may have missed as much."], "members": [{"member": "at its crystal's own lattice", "note": "Its faces have over 11 μC/cm² of uncancelled charge.", "r²SCAN+rVV10": 334.8, "r²SCAN": 305.5, "PBEsol": 298.2, "LDA": 330.5, "one-shot HSE06": 298.1}, {"member": "with its lattice free", "note": "Its faces have over 11 μC/cm² of uncancelled charge.", "r²SCAN+rVV10": 332.5, "r²SCAN": 305.1, "PBEsol": 293.9, "LDA": 320.2, "one-shot HSE06": 294.9}], "agreement": {"margin": 3.0, "all methods": {"on_each_member's_sign": {"agree": 2, "disagree": 0}, "on_each_pair's_order": {"agree": 0, "disagree": 0, "too_close_to_tell": 1}}, "r²SCAN against r²SCAN+rVV10": {"on_each_member's_sign": {"agree": 2, "disagree": 0}, "on_each_pair's_order": {"agree": 0, "disagree": 0, "too_close_to_tell": 1}, "mean_difference": -28.3, "mean_absolute_difference_as_percent_of_the_mean_size": 8.5, "mean_absolute_difference_in_changes_between_members_as_percent_of_their_mean_size": null}, "PBEsol against r²SCAN+rVV10": {"on_each_member's_sign": {"agree": 2, "disagree": 0}, "on_each_pair's_order": {"agree": 0, "disagree": 0, "too_close_to_tell": 1}, "mean_difference": -37.6, "mean_absolute_difference_as_percent_of_the_mean_size": 11.3, "mean_absolute_difference_in_changes_between_members_as_percent_of_their_mean_size": null}, "LDA against r²SCAN+rVV10": {"on_each_member's_sign": {"agree": 2, "disagree": 0}, "on_each_pair's_order": {"agree": 0, "disagree": 0, "too_close_to_tell": 1}, "mean_difference": -8.3, "mean_absolute_difference_as_percent_of_the_mean_size": 2.5, "mean_absolute_difference_in_changes_between_members_as_percent_of_their_mean_size": null}, "one-shot HSE06 against r²SCAN+rVV10": {"on_each_member's_sign": {"agree": 2, "disagree": 0}, "on_each_pair's_order": {"agree": 0, "disagree": 0, "too_close_to_tell": 1}, "mean_difference": -37.2, "mean_absolute_difference_as_percent_of_the_mean_size": 11.1, "mean_absolute_difference_in_changes_between_members_as_percent_of_their_mean_size": null}}}, {"quantity": "the film's gap, in eV", "methods_and_checks": ["Single points, in VASP unless another code is named, on r²SCAN+rVV10 structures that the learned potential PET-MAD searched, at 0 K with static nuclei. One-shot HSE06 is HSE06's energy and levels on r²SCAN+rVV10's orbitals, without self-consistency. The crystals' ionisation energies in HSE06, one-shot or self-consistent, against 9 from photoemission on oxides and GaN: 7% off on average (our mark is 10%), and 3 are too large in size; the changes between them are 71% off (mark 50%), and 24 of 27 go the right way. This missed our marks. A search with twice the effort, from another seed, found a lower form, by over 0.02 J/m², in 0 of 40 bare films that keep their phase. The largest gain was 0.00 J/m², or 0% of their mean surface energy. The records give the forms so found, but a film with no such start may have missed as much. One-shot gaps are wider than self-consistent ones by 10% in TiO2, 32% in CeO2, and within 5% of them in our other compounds that had both."], "members": [{"member": "at its crystal's own lattice", "note": "Its faces have over 11 μC/cm² of uncancelled charge.", "r²SCAN+rVV10": 1.77, "one-shot HSE06": 2.98}, {"member": "with its lattice free", "note": "Its faces have over 11 μC/cm² of uncancelled charge.", "r²SCAN+rVV10": 1.69, "one-shot HSE06": 2.89}], "agreement": {"margin": 0.05, "one-shot HSE06 against r²SCAN+rVV10": {"on_each_member's_sign": {"agree": 2, "disagree": 0}, "on_each_pair's_order": {"agree": 1, "disagree": 0}, "mean_difference": 1.21, "mean_absolute_difference_as_percent_of_the_mean_size": 69.7, "mean_absolute_difference_in_changes_between_members_as_percent_of_their_mean_size": 12.5}}}, {"quantity": "the vacuum's level beside the polarisation's negative face, over that beside its positive one, in eV", "methods_and_checks": ["Single points, in VASP unless another code is named, on r²SCAN+rVV10 structures that the learned potential PET-MAD searched, at 0 K with static nuclei. One-shot HSE06 is HSE06's energy and levels on r²SCAN+rVV10's orbitals, without self-consistency. It hasn't been checked against measurements. A search with twice the effort, from another seed, found a lower form, by over 0.02 J/m², in 0 of 40 bare films that keep their phase. The largest gain was 0.00 J/m², or 0% of their mean surface energy. The records give the forms so found, but a film with no such start may have missed as much."], "members": [{"member": "at its crystal's own lattice", "note": "Its faces have over 11 μC/cm² of uncancelled charge.", "r²SCAN+rVV10": 2.56, "r²SCAN": 2.55, "PBEsol": 2.31, "LDA": 2.33}, {"member": "with its lattice free", "note": "Its faces have over 11 μC/cm² of uncancelled charge.", "r²SCAN+rVV10": 2.71, "r²SCAN": 2.7, "PBEsol": 2.45, "LDA": 2.47}], "agreement": {"margin": 0.05, "all methods": {"on_each_member's_sign": {"agree": 2, "disagree": 0}, "on_each_pair's_order": {"agree": 1, "disagree": 0}}, "r²SCAN against r²SCAN+rVV10": {"on_each_member's_sign": {"agree": 2, "disagree": 0}, "on_each_pair's_order": {"agree": 1, "disagree": 0}, "mean_difference": -0.01, "mean_absolute_difference_as_percent_of_the_mean_size": 0.4, "mean_absolute_difference_in_changes_between_members_as_percent_of_their_mean_size": 0.0}, "PBEsol against r²SCAN+rVV10": {"on_each_member's_sign": {"agree": 2, "disagree": 0}, "on_each_pair's_order": {"agree": 1, "disagree": 0}, "mean_difference": -0.255, "mean_absolute_difference_as_percent_of_the_mean_size": 9.7, "mean_absolute_difference_in_changes_between_members_as_percent_of_their_mean_size": 6.7}, "LDA against r²SCAN+rVV10": {"on_each_member's_sign": {"agree": 2, "disagree": 0}, "on_each_pair's_order": {"agree": 1, "disagree": 0}, "mean_difference": -0.235, "mean_absolute_difference_as_percent_of_the_mean_size": 8.9, "mean_absolute_difference_in_changes_between_members_as_percent_of_their_mean_size": 6.7}}}, {"quantity": "the polar shift in the film's middle, as a percentage of the crystal's", "methods_and_checks": ["Single points, in VASP unless another code is named, on r²SCAN+rVV10 structures that the learned potential PET-MAD searched, at 0 K with static nuclei. One-shot HSE06 is HSE06's energy and levels on r²SCAN+rVV10's orbitals, without self-consistency. It hasn't been checked against measurements. A search with twice the effort, from another seed, found a lower form, by over 0.02 J/m², in 0 of 40 bare films that keep their phase. The largest gain was 0.00 J/m², or 0% of their mean surface energy. The records give the forms so found, but a film with no such start may have missed as much."], "members": [{"member": "at its crystal's own lattice", "note": "Its faces have over 11 μC/cm² of uncancelled charge.", "r²SCAN+rVV10": 72.0}, {"member": "with its lattice free", "note": "Its faces have over 11 μC/cm² of uncancelled charge.", "r²SCAN+rVV10": 73.0}]}]}